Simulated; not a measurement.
{"formula": "Rh2Pd2Pt", "space_group": "Cmcm", "property": "Bader charges", "method": {"name": "r²SCAN, with Bader's analysis of the density", "program": "our DFT code", "known_error": "In our tests on over 100 crystals, our DFT code's and VASP's mean charges of an element differed by 0.01 e in the median, and by about 0.3 e at most, in perchlorates, where our DFT code's match a calculation with all the electrons."}, "notes": ["A Bader charge is not an oxidation state: in a salt it's usually smaller, and in an alloy it also counts how the atoms share the space.", "Our own script averages the atoms' charges, and gives any maximum of the density on a bond between two like atoms of a non-metal or metalloid to those atoms.", "Electrons between the atoms, as in an electride, count as an atom's unless the density has a maximum there.", "The values leave out spin–orbit coupling."], "structure": {"cell": {"a": 3.864, "b": 19.467, "c": 3.858}, "sites": [["Rh", "4c", 0, 0.1548, 0.25], ["Rh", "4c", 0, 0.7502, 0.25], ["Pd", "4c", 0, 0.5517, 0.25], ["Pd", "4c", 0, 0.9479, 0.25], ["Pt", "4c", 0, 0.3465, 0.25]], "relaxed_in": "r²SCAN", "starting_structure": "a calculated one from the Alexandria database"}, "values": {"mean_charges_e": {"Rh": 0.14, "Pd": 0.0, "Pt": -0.27}, "mean_basin_volumes_Å3": {"Rh": 13.6, "Pd": 14.7, "Pt": 16.1}}, "ground_state": {"method": "r²SCAN", "program": "our DFT code", "energy_above_hull_meV_per_atom": 17, "magnetic_order": "none"}, "run_times": {"this_property": ["Our DFT code, r²SCAN single point with Bader charges (10 atoms, 640 k-points): 45 s on 4 vCPUs (AMD EPYC)."]}}